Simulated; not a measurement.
{"formula": "Ba2Au4GeSb3", "space_group": "P-4m2", "property": "electric field gradients and quadrupole couplings", "method": {"name": "r²SCAN+rVV10", "program": "dft", "known_error": "These runs use's own PAW data, which differ from the ground state's."}, "notes": ["The gradients are for atoms at rest. Vzz is the tensor's principal value of largest size. A coupling is the size of eQVzz/h, for the isotope's tabulated quadrupole moment Q (Stone, IAEA, INDC(NDS)-0833, 2021). A site's number counts its element's sites in the structure's order.", "Spin–orbit coupling is left out, which can move the gradients at and beside Au and Sb. In our tests it moved some heavy elements' by next to nothing, and Bi's in Bi₂Se₃ by over half."], "caution": "Some of these results are doubtful; see the notes after them.", "structure": {"cell": {"a": 4.829, "c": 10.867}, "sites": [["Ba", "2g", 0, 0.5, 0.248], ["Au", "1a", 0, 0, 0], ["Au", "1b", 0.5, 0.5, 0], ["Au", "2g", 0, 0.5, 0.6181], ["Ge", "1c", 0.5, 0.5, 0.5], ["Sb", "1d", 0, 0, 0.5], ["Sb", "2g", 0, 0.5, 0.8694]], "relaxed_in": "r²SCAN+rVV10", "starting_structure": "a calculated one from the Alexandria database"}, "values": {"sites": {"Ba": {"Vzz_1e21_V_per_m2": 1.08, "asymmetry": 0.91, "isotope": "137Ba", "quadrupole_coupling_size_MHz": 6.19, "highest_NQR_line_MHz": 3.5}, "Au1": {"Vzz_1e21_V_per_m2": -6.46, "asymmetry": 0.0, "Vzz_axis": "along c", "isotope": "197Au", "quadrupole_coupling_size_MHz": 85.4, "highest_NQR_line_MHz": 42.7}, "Au2": {"Vzz_1e21_V_per_m2": -5.42, "asymmetry": 0.0, "Vzz_axis": "along c", "isotope": "197Au", "quadrupole_coupling_size_MHz": 71.6, "highest_NQR_line_MHz": 35.8}, "Au3": {"Vzz_1e21_V_per_m2": -4.01, "asymmetry": 0.9, "Vzz_axis": "along c (towards a neighbouring Sb)", "isotope": "197Au", "quadrupole_coupling_size_MHz": 53.1, "highest_NQR_line_MHz": 29.9}, "Ge": {"Vzz_1e21_V_per_m2": -11.4, "asymmetry": 0.0, "isotope": "73Ge", "quadrupole_coupling_size_MHz": 54.0, "highest_NQR_line_MHz": 8.99}, "Sb1": {"Vzz_1e21_V_per_m2": -19.1, "asymmetry": 0.0, "isotope": "121Sb", "quadrupole_coupling_size_MHz": 251, "highest_NQR_line_MHz": 75.2}, "Sb2": {"Vzz_1e21_V_per_m2": 3.49, "asymmetry": 0.51, "isotope": "121Sb", "quadrupole_coupling_size_MHz": 45.9, "highest_NQR_line_MHz": 13.1}}}, "ground_state": {"method": "r²SCAN+rVV10", "program": "dft", "energy_above_hull_meV_per_atom": 15, "magnetic_order": "none"}, "notes_on_the_results": {"notes": ["At Au2, a coarser mesh of k-points changes the gradient by 5%.", "At Au3, a coarser mesh of k-points changes the gradient by 12%.", "By Löwdin's projections in the DFT code, Au1's d orbitals hold 9.69 electrons, and dxy + dx²−y² − (dxz + dyz)/2 − dz² is +0.01, with z along the axis of Vzz; Au2's d orbitals hold 9.69 electrons, and dxy + dx²−y² − (dxz + dyz)/2 − dz² is +0.01, with z along the axis of Vzz; Au3's d orbitals hold 9.59 electrons, and dxy + dx²−y² − (dxz + dyz)/2 − dz² is −0.02, with z along the axis of Vzz. These counts move charge from anions to cations, so they compare only between sites with like neighbours, and to about 0.03 electron. A positive imbalance makes Vzz more positive, but uneven p orbitals, which aren't counted, often outweigh it.", "The gradient at Au1, Au2 and Au3 is less sure than the known error says. Those of linear gold(I) were 11 to 38% too small, and those of square-planar gold(III) up to 1.9 mm/s off, most of all where the measured one is near zero.", "At Ba, Ge, Sb1 and Sb2, a coarser mesh of k-points may change the gradient by up to a quarter, or by 0.04 × 10²¹ V/m² where it is small.", "Where the asymmetry is near 1, Vzz's sign and axis say little."]}, "run_times": {"this_property": ["r²SCAN+rVV10 single point with electric field gradients (10 atoms, 1,568 k-points): 3.6 min on 4 vCPUs (Intel Xeon).", "r²SCAN+rVV10 single point with electric field gradients on a coarser k-mesh as a check (10 atoms, 726 k-points): 96 s on 4 vCPUs (Intel Xeon).", "r²SCAN+rVV10 single point (10 atoms, 384 k-points): 52 s on 4 vCPUs (AMD EPYC).", "Together these used 24 vCPU-minutes."]}}